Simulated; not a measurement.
{"formula": "TaPtTe5", "space_group": "Cmcm", "property": "orbital make-up of the electronic states", "method": {"name": "r²SCAN+rVV10, with Löwdin's projections of the states", "program": "our DFT code", "known_error": "In our tests on 61 crystals, our DFT code and VASP agreed within 0.05 eV on a centre and 1 point on a share nine times in ten, but another choice of orbitals often changes a share by 10 to 60% of itself, and typically moves a centre by 0.1 eV, or by 0.3 for an early metal's d and 0.7 for a metal's p."}, "notes": ["Our DFT code projects the states on free atoms' orbitals, made orthogonal by Löwdin's method, and our own script averages over energy, so counts and shares are approximate.", "A shell's centre is the mean energy of the middle 80% of its filled states, over all its element's atoms, and its marks are the means around their 10% and 90% points. Its count includes its share of the bonds, so a formally empty shell has one too.", "Energies are from the Fermi level, and states are counted down to −12 eV, or −17 for Ta 5d, Te 5s and Te 5p. A shell may have gaps between its marks, so its centre is a mean and needn't be a level. Weight in a distant band can pull a mark far out, and the centre too.", "Densities of states are of both spins, and are converged to about 5%, except beside narrow peaks and in dips. Those at the Fermi level are averaged over about 0.1 eV, so beside a steep edge they take in its tail.", "The rest of the states lies in shells that aren't named, such as most elements' outer s, or in no orbital, as between the atoms. Most metals' empty p shells aren't projected on, so their neighbours' counts and shares take in part of that weight.", "These states are calculated without spin–orbit coupling, which would split Pt 5d, Ta 5d and Te 5p."], "structure": {"cell": {"a": 3.746, "b": 13.607, "c": 15.502}, "sites": [["Pt", "4a", 0, 0, 0], ["Ta", "4c", 0, 0.4898, 0.25], ["Te", "4c", 0, 0.8334, 0.25], ["Te", "8f", 0, 0.0999, 0.1483], ["Te", "8f", 0, 0.3918, 0.0806]], "relaxed_in": "r²SCAN+rVV10", "starting_structure": "a calculated one from the Materials Project"}, "values": {"filled_shells": {"Pt 5d": {"electrons_per_atom": 8.9, "centre_eV": -3.95, "lower_mark_eV": -5.7, "upper_mark_eV": -1.9}, "Ta 5d": {"electrons_per_atom": 4.0, "centre_eV": -2.81, "lower_mark_eV": null, "upper_mark_eV": -1.0}, "Te 5s": {"electrons_per_atom": 1.9, "centre_eV": -11.47, "lower_mark_eV": -12.9, "upper_mark_eV": -6.7}, "Te 5p": {"electrons_per_atom": 4.1, "centre_eV": -3.2, "lower_mark_eV": -5.9, "upper_mark_eV": -0.9}}, "states_at_the_fermi_level_per_eV_per_atom": 0.2, "mean_states_per_eV_per_atom_in_ranges_from_the_fermi_level": {"−1.5 to 0 eV": 0.54, "−0.3 to 0 eV": 0.24, "0 to 0.3 eV": 0.22, "0 to 1.5 eV": 0.3}, "shares_at_the_fermi_level_percent": {"Te 5p": 74, "Ta 5d": 11, "Pt 5d": 7, "Te 5s": 3, "the rest": 5}, "states_at_the_fermi_level_per_eV_per_atom_of_its_element": {"Pt 5d": 0.098, "Ta 5d": 0.16, "Te 5s": 0.008, "Te 5p": 0.21}}, "ground_state": {"method": "r²SCAN+rVV10", "program": "our DFT code", "energy_above_hull_meV_per_atom": 0, "magnetic_order": "none"}, "notes_on_the_results": {"notes": ["Part of Ta 5d lies far down, among the s bands, which pull its lower mark down to −8.1 eV, so that isn't given as a value.", "Within 1.5 eV of the Fermi level the density of states, per eV and atom and averaged over about 0.1 eV, is highest (0.90) at the lower end of that range. Within 1.5 eV of the Fermi level it is lowest (0.20) at the Fermi level."]}, "run_times": {"this_property": ["Our DFT code, r²SCAN+rVV10 single point with density of states (14 atoms, 300 k-points, 1,620-point k-mesh for the density of states): 87 s on 16 vCPUs (AMD EPYC)."]}}